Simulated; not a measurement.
{"formula": "YHgTc2O8", "space_group": "P-3m1", "property": "plasma frequency and Fermi velocity", "method": {"name": "r²SCAN+rVV10", "program": "The DFT code and BoltzTraP2 26.3.1", "known_error": "In our tests on 28 metals, its plasma frequencies missed the measured ones by 13% in the median and were mostly too high, most of all in the magnets Fe and FeSn, at 1.7 and 2.6 times the measured."}, "notes": ["BoltzTraP2 interpolated the bands from 238 irreducible k-points. The sums over the Fermi surface are at 300 K, without spin–orbit coupling. The plasma frequency is Drude's, unscreened. All electrons are taken to have one mean free path λ, which isn't calculated. Correlations that make electrons heavier are left out.", "These are the figures of the magnetic order that is given, and can change much with that order.", "The remaining notes are on the crystal's structure and ground state.", "Without a U, r²SCAN+rVV10 can turn an insulating oxide or halide with moments into a metal.", "r²SCAN+rVV10 can give a metal moments that are too large, or that the real one lacks, and can choose the wrong order."], "caution": "The crystal's structure or ground state is in some doubt; see the notes after the results.", "values": {"plasma_frequency_eV": 1.21, "rms_fermi_velocity_1e5_m_per_s": 1.7, "resistivity_times_mean_free_path_1e-16_ohm_m2": 60.1, "lowest_plasma_frequency_eV": 0.74, "highest_plasma_frequency_eV": 1.39, "resistivity_times_mean_free_path_along_best_axis_1e-16_ohm_m2": 47.0, "resistivity_times_mean_free_path_along_worst_axis_1e-16_ohm_m2": 135, "spin_polarisation_of_current_percent": 99}, "structure": {"cell": {"a": 6.117, "c": 7.283}, "sites": [["Y", "1a", 0, 0, 0], ["Hg", "1b", 0, 0, 0.5], ["Tc", "2d", "1/3", "2/3", 0.2473], ["O", "2d", "1/3", "2/3", 0.4797], ["O", "6i", 0.1783, 0.8217, 0.1646]], "relaxed_in": "r²SCAN+rVV10", "starting_structure": "a calculated one from the Alexandria database"}, "ground_state": {"method": "r²SCAN+rVV10", "program": "dft", "energy_above_hull_meV_per_atom": 125, "magnetic_order": "ferromagnetic"}, "notes_on_the_results": {"notes": ["The plasma frequency is 1.39 eV in the ab plane and 0.74 along c, with a root mean square of 1.21.", "The resistivity times λ is 47.0 × 10⁻¹⁶ Ω m² in the ab plane and 135 along c, with a harmonic mean of 60.1.", "The mean plasma frequency is 1.21 eV for the majority spin and 0.07 eV for the minority spin, which add in squares. In these sums the two spins have 0.38 and 0.00 states per eV and atom. With one relaxation time, the current's spin polarisation is 99%, in favour of the majority spin.", "The remaining notes are on the crystal's structure and ground state.", "The crystal's strongest bonds, judged by their lengths, formed layers before its relaxation, and now form a three-dimensional network.", "The Tc ions lie on a symmetry axis and, by a rough count from the net moment, may have their d level partly filled. Uniform strains that split it led to no clearly lower state, but no run started from a Jahn–Teller distortion that alternates from ion to ion. So r²SCAN+rVV10 could have missed a gap that needs such a distortion, or an order of the orbitals or charges.", "The ground state's Fermi level lies about 0.4 eV above a gap of about 1.2 eV, with 1 electron between them for every 12 atoms."]}, "run_times": {"this_property": ["r²SCAN+rVV10 single point with band energies, 5 runs (12 atoms, 448 k-points, spin-polarised): from 10 s (bands at 55 k-points) to 30 s (bands at 238 k-points) on 16 vCPUs, summing to 1.8 min.", "BoltzTraP2, band interpolation and Boltzmann transport, 3 runs (12 atoms, 6 bands): from 2 s (55 irreducible k-points) to 3 s (238 irreducible k-points) on 4 vCPUs (AMD EPYC), summing to 8 s.", "Together these used 29 vCPU-minutes."]}}